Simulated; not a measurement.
{"film": "organosilicate glass (SiCOH) with one methyl group to three Si", "guest": "Cr", "charge": "+1", "method": "Plane-wave PAW DFT in our DFT code, at Γ, in fixed periodic cells with one added atom of the guest. Many starts were proposed by a learned potential, and r²SCAN found every structure here, with a cutoff of 330 eV, coarse grids and a held total spin. Energies are single points at those structures, with a free spin and the program's search for lower electronic states, in r²SCAN, r²SCAN+rVV10 and PBEsol at 570 eV, and in HSE06 and DD-PBE0 at 510 eV. (The cutoffs are smooth, and the program's warnings quote their upper ends, 10% higher.) Another method may prefer another site, spin or path than r²SCAN's. DD-PBE0 is PBE0 with 1/ε∞ of exact exchange, here 0.48. A full shell with a wide gap was tested for a magnetic state only in r²SCAN. There is no spin–orbit coupling, and no thermal or zero-point term. A cell's highest filled and lowest empty Kohn–Sham levels are given where they lie at the guest, shifted for its images, which can put them outside the gap.", "cells": "The film is modelled by 5 periodic cells, with no surface, which were chosen from 12 for a low energy and a wide gap. Each was built from chosen groups, with no dangling bond, by Wooten, Winer and Weaire's bond switching on our own rough springs, at a chosen 1.72 g/cm³, so its chemistry is assumed, and a deposited film has more defects. The learned potential PET-MAD-S 1.6 then relaxed each, with or without a brief anneal, and kept whichever of 60 or more local disturbances lowered it, and r²SCAN+rVV10 relaxed it to zero stress. This record uses 3 of them.", "check_against_measurements": "This film and charge haven't been checked. In the method's main check, which it missed, singly charged ions' barriers in SiO₂ and As₂Se₃ were about a quarter too low. Six looser comparisons were from 56% too low to 31% too high, and four disputed or doubtful measurements were missed by factors of 2 to 9.", "known_errors": "Cells' barriers scatter by a median 21% of their mean. A missed chain leaves a barrier too high, and a missed site too low. Searched twice as hard from another seed, 11 barriers under 2.8 eV moved by a mean of 7% (37% at worst). Higher ones are usually too high: 11 moved by a mean of 12% (39% at worst), mostly downwards. The RPA, at r²SCAN's structures, differed from 113 full shells' barriers by a mean of 4%, and VASP's r²SCAN from 14 barriers by 1%. In cells four times as large, 9 barriers at charge +1 moved by a mean of 1.4%, and 3 other saddles weren't found again. Real films have rarer and deeper traps, and other defects, than a few small cells do.", "film_alone": {"atoms_in_a_cell": {"Si": 30, "C": 10, "O": 55, "H": 30}, "density_g_per_cm3": 1.79, "r²SCAN_permittivity_at_Γ_as_a_median_of_three_cells": {"static": 3.27, "optical": 2.07}, "gap_at_Γ_eV": {"r²SCAN": 6.36, "r²SCAN+rVV10": 6.22, "PBEsol": 5.68, "HSE06": 7.25, "DD-PBE0": 10.12}}, "definitions": "A cell's barrier is the highest top on the lowest chain of hops found that takes the guest from its lowest site to a site at least 10 Å away, and counts from the lowest site. The search, in r²SCAN, pulled the guest from the low sites in many directions, ran elastic bands between some of them, converged the saddles that mattered, and relaxed to both sides of each. The other methods were run only at the first site and r²SCAN's one or two highest tops, so they can miss their own highest. It's that atom's own barrier, with no field and no other defect. The charge is the whole cell's, and the barrier has no correction for its images. The film's strain energy is that of its atoms as they stand, with the guest taken away, over the untouched film. Its lasting change compares the last site with the first, each emptied and relaxed. Two of the film's atoms count as bonded up to 0.33 Å over their covalent radii's sum, unless both are Si, Ge, B or P and they share two or more N, O or C neighbours. A bond is listed as broken or made only if their distance also changes by over 0.5 Å, and a metal's contacts with metals, Si or Ge aren't listed.", "this_charge's_mean_energy_over_the_stablest_at_mid-gap_eV": {"r²SCAN": 0.0, "HSE06": 0.0}, "mean_barrier_eV": {"r²SCAN": 0.73, "r²SCAN+rVV10": 0.74, "PBEsol": 0.73, "HSE06": 0.7, "DD-PBE0": 0.68}, "methods_spread_percent_of_r²SCAN's": 8, "methods_agree_on_the_cells'_order": true, "rates": {"about": "log₁₀ of the rate a second of such a move, from each method's mean barrier, with an assumed prefactor of 10¹³ a second, no field, and the film and the charge unchanged. An error of 0.2 eV is 1.5 powers of ten at 400 °C.", "100 °C": {"r²SCAN": 3.1, "r²SCAN+rVV10": 3.0, "PBEsol": 3.1, "HSE06": 3.5, "DD-PBE0": 3.8, "r²SCAN's_slowest_and_fastest_cells": [2.4, 4.1]}, "400 °C": {"r²SCAN": 7.5, "r²SCAN+rVV10": 7.5, "PBEsol": 7.5, "HSE06": 7.8, "DD-PBE0": 7.9, "r²SCAN's_slowest_and_fastest_cells": [7.1, 8.1]}}, "by_cell": {"cell 1": {"search": "143 pulls and 7 bands met 72 sites and 10 converged saddles, in 5,062 force calls, of which the last 3,680 gained little or nothing.", "barrier_eV": {"r²SCAN": 0.75, "r²SCAN+rVV10": 0.76, "PBEsol": 0.71, "HSE06": 0.71, "DD-PBE0": 0.69}, "r²SCAN": {"lowest_site": {"film's_bonds_changed": "none", "neighbours_Å": "O 2.13, O 2.15", "guest's_Bader_charge_e": 0.89, "cell's_moment_μB": 5.0, "guest's_Hirshfeld_moment_μB": 4.64, "highest_filled_level": {"over_the_film's_valence_edge_eV": 1.84, "share_on_the_guest": 0.84}, "lowest_empty_level": {"over_the_film's_valence_edge_eV": 4.72, "share_on_the_guest": 0.44}, "film's_strain_energy_eV": 0.55, "atoms_within_3.6_Å_of_the_guest_xyz": "O -0.97 0.36 -1.87; O 1.26 -0.31 1.71; O 2.58 -1.12 -0.36; O -1.49 2.52 -0.52; Si 2.78 -0.35 1.04; H -1.53 -0.34 2.67; Si -0.12 -0.42 -3.11; Si -1.57 1.94 -2.00; O 1.36 0.22 -2.92; Si 0.76 0.35 3.18; O 3.14 1.18 0.76; O 0.03 -2.03 -2.88"}, "highest_top": {"distance_from_the_lowest_site_Å": 9.2, "film's_bonds_changed_since_then": "none", "neighbours_Å": "H 2.12, O 2.13", "guest's_Bader_charge_e": 0.92, "cell's_moment_μB": 5.0, "guest's_Hirshfeld_moment_μB": 4.58, "highest_filled_level": {"over_the_film's_valence_edge_eV": 1.58, "share_on_the_guest": 0.83}, "lowest_empty_level": {"over_the_film's_valence_edge_eV": 4.08, "share_on_the_guest": 0.45}, "film's_strain_energy_eV": 0.53, "atoms_within_3.6_Å_of_the_guest_xyz": "H -1.74 0.56 -1.07; O 1.23 0.15 1.73; H -0.84 2.09 -0.66; C -1.20 1.45 -1.47; H -2.14 -1.74 0.14; O 0.37 -0.53 -2.69; O 2.19 1.74 -0.09; Si 0.04 1.07 -2.83; Si 2.20 1.50 1.51; Si 1.38 -1.24 2.65; O -0.07 -1.95 2.59; H -2.02 2.00 -1.93; O 1.40 1.93 -2.57; Si 2.69 1.61 -1.65"}, "hops": [{"top_eV": 0.59, "neighbours_at_the_top_Å": "O 2.19, O 2.50, O 2.62", "next_site_eV": 0.21, "neighbours_there_Å": "H 2.09, H 2.12, O 2.16, O 2.48", "guest_moves_Å": 4.4, "film's_largest_move_Å": 0.6, "lesser_sites_passed": 1}, {"top_eV": 0.7, "neighbours_at_the_top_Å": "H 2.21, O 2.27, H 2.29", "next_site_eV": 0.32, "neighbours_there_Å": "O 2.18, O 2.25, O 2.43", "guest_moves_Å": 4.7, "film's_largest_move_Å": 1.6, "lesser_sites_passed": 1}, {"top_eV": 0.75, "neighbours_at_the_top_Å": "H 2.12, O 2.13", "next_site_eV": 0.29, "neighbours_there_Å": "O 2.18, O 2.29", "guest_moves_Å": 3.4, "film's_largest_move_Å": 0.9, "lesser_sites_passed": 1}], "film's_bonds_changed_at_the_end": "none", "lasting_change_in_the_film_eV": 0.0}}, "cell 2": {"search": "234 pulls and 4 bands met 76 sites and 21 converged saddles, in 6,562 force calls, of which the last 3,837 gained little or nothing.", "barrier_eV": {"r²SCAN": 0.78, "r²SCAN+rVV10": 0.79, "PBEsol": 0.8, "HSE06": 0.75, "DD-PBE0": 0.78}, "r²SCAN": {"lowest_site": {"film's_bonds_changed": "none", "neighbours_Å": "O 2.11, O 2.15, O 2.50", "guest's_Bader_charge_e": 0.91, "cell's_moment_μB": 5.0, "guest's_Hirshfeld_moment_μB": 4.59, "highest_filled_level": {"over_the_film's_valence_edge_eV": 2.5, "share_on_the_guest": 0.84}, "film's_strain_energy_eV": 0.55, "atoms_within_3.6_Å_of_the_guest_xyz": "O 1.92 -0.10 -0.87; O -1.98 -0.25 0.79; O -0.25 0.04 2.49; O 1.33 2.37 -0.58; O -2.21 -1.38 -1.54; Si -1.88 0.15 2.41; Si 2.57 1.43 -1.00; Si -2.78 -1.43 -0.03; Si 2.31 -1.63 -1.44; O 1.02 -2.25 -2.16"}, "highest_top": {"distance_from_the_lowest_site_Å": 7.2, "film's_bonds_changed_since_then": "none", "neighbours_Å": "O 2.20, O 2.60", "guest's_Bader_charge_e": 0.92, "cell's_moment_μB": 5.0, "guest's_Hirshfeld_moment_μB": 4.67, "highest_filled_level": {"over_the_film's_valence_edge_eV": 1.98, "share_on_the_guest": 0.88}, "lowest_empty_level": {"over_the_film's_valence_edge_eV": 3.79, "share_on_the_guest": 0.55}, "film's_strain_energy_eV": 0.5, "atoms_within_3.6_Å_of_the_guest_xyz": "O 2.03 0.71 -0.47; O -1.01 1.54 1.84; O -2.28 0.28 -1.37; O 0.56 -0.24 2.89; O 0.82 2.84 0.63; O -2.83 -0.48 1.03; Si -0.79 2.86 0.90; O -1.57 2.63 -0.52; Si 2.10 2.38 -0.20; Si -2.06 1.84 -1.85; Si -0.72 0.69 3.21; O 2.33 -1.39 -2.05; Si -3.31 -0.70 -0.51; Si 3.05 -0.04 -1.59; H -2.01 -2.75 -0.64"}, "hops": [{"top_eV": 0.32, "neighbours_at_the_top_Å": "O 2.13, O 2.25, O 2.45", "next_site_eV": 0.16, "neighbours_there_Å": "O 2.17, O 2.23, O 2.57, O 2.60", "guest_moves_Å": 2.5, "film's_largest_move_Å": 0.8, "lesser_sites_passed": 2}, {"top_eV": 0.72, "neighbours_at_the_top_Å": "O 2.12, O 2.20, O 2.46, O 2.51", "next_site_eV": 0.29, "neighbours_there_Å": "O 2.15, O 2.17, O 2.45", "guest_moves_Å": 4.3, "film's_largest_move_Å": 1.0, "lesser_sites_passed": 1}, {"top_eV": 0.78, "neighbours_at_the_top_Å": "O 2.20, O 2.60", "next_site_eV": 0.18, "neighbours_there_Å": "O 2.05, O 2.07", "guest_moves_Å": 4.7, "film's_largest_move_Å": 0.5, "lesser_sites_passed": 2}, {"top_eV": 0.54, "neighbours_at_the_top_Å": "O 2.28, O 2.43, O 2.60", "next_site_eV": 0.2, "neighbours_there_Å": "O 2.17, O 2.22, O 2.36", "guest_moves_Å": 3.8, "film's_largest_move_Å": 0.5, "lesser_sites_passed": 3}, {"top_eV": 0.43, "neighbours_at_the_top_Å": "O 2.30, O 2.33, O 2.34", "next_site_eV": 0.3, "neighbours_there_Å": "O 2.07, O 2.09, O 2.56", "guest_moves_Å": 2.8, "film's_largest_move_Å": 0.6, "lesser_sites_passed": 2}, {"top_eV": 0.67, "neighbours_at_the_top_Å": "O 2.37, O 2.41, O 2.42", "next_site_eV": 0.19, "neighbours_there_Å": "O 2.14, O 2.16, O 2.56", "guest_moves_Å": 3.2, "film's_largest_move_Å": 0.3, "lesser_sites_passed": 1}], "film's_bonds_changed_at_the_end": "none", "lasting_change_in_the_film_eV": 0.0}}, "cell 3": {"search": "218 pulls and 7 bands met 65 sites and 28 converged saddles, in 7,208 force calls, of which the last 3,609 gained little or nothing.", "barrier_eV": {"r²SCAN": 0.66, "r²SCAN+rVV10": 0.68, "PBEsol": 0.66, "HSE06": 0.63, "DD-PBE0": 0.57}, "r²SCAN": {"lowest_site": {"film's_bonds_changed": "none", "neighbours_Å": "O 2.09, O 2.10", "guest's_Bader_charge_e": 0.91, "cell's_moment_μB": 5.0, "guest's_Hirshfeld_moment_μB": 4.63, "highest_filled_level": {"over_the_film's_valence_edge_eV": 1.88, "share_on_the_guest": 0.84}, "film's_strain_energy_eV": 0.44, "atoms_within_3.6_Å_of_the_guest_xyz": "O 0.01 -1.45 1.51; O 0.25 1.38 -1.57; H -0.98 0.70 2.42; Si 1.74 1.16 -2.25; O 1.71 0.19 2.55; O -2.41 -1.88 0.54; Si 1.23 -1.33 2.65; Si -1.29 -2.52 1.52; Si -1.04 2.40 -1.88; O -2.37 1.54 -1.56; O 2.83 1.18 -1.05; O 1.69 -0.28 -2.96"}, "highest_top": {"distance_from_the_lowest_site_Å": 8.3, "film's_bonds_changed_since_then": "none", "neighbours_Å": "H 2.04, H 2.12, O 2.18, O 2.45", "guest's_Bader_charge_e": 0.91, "cell's_moment_μB": 5.0, "guest's_Hirshfeld_moment_μB": 4.56, "highest_filled_level": {"over_the_film's_valence_edge_eV": 2.13, "share_on_the_guest": 0.85}, "lowest_empty_level": {"over_the_film's_valence_edge_eV": 4.52, "share_on_the_guest": 0.4}, "film's_strain_energy_eV": 0.5, "atoms_within_3.6_Å_of_the_guest_xyz": "H -1.41 1.23 0.81; H -1.70 -0.58 1.13; O 2.01 -0.83 0.21; C -1.69 0.44 1.54; O 0.61 -1.64 -1.71; H -1.93 0.93 -1.59; H -1.04 0.51 2.41; Si 1.63 -2.24 -0.57; H -2.54 -0.66 -1.05; C -2.79 0.25 -1.60; Si 3.18 0.32 0.55; O 0.77 -3.14 0.43; O 2.54 1.48 1.47; H 2.80 1.71 -1.36"}, "hops": [{"top_eV": 0.5, "neighbours_at_the_top_Å": "O 2.24, O 2.54, O 2.58", "next_site_eV": 0.4, "neighbours_there_Å": "O 2.20, O 2.24", "guest_moves_Å": 2.9, "film's_largest_move_Å": 0.4, "lesser_sites_passed": 1}, {"top_eV": 0.64, "neighbours_at_the_top_Å": "O 2.35, O 2.47", "next_site_eV": 0.32, "neighbours_there_Å": "O 2.16, O 2.28, O 2.46", "guest_moves_Å": 2.9, "film's_largest_move_Å": 0.3, "lesser_sites_passed": 1}, {"top_eV": 0.62, "neighbours_at_the_top_Å": "H 2.25, O 2.33, O 2.45", "next_site_eV": 0.21, "neighbours_there_Å": "O 2.13, O 2.14", "guest_moves_Å": 2.9, "film's_largest_move_Å": 1.0}, {"top_eV": 0.62, "neighbours_at_the_top_Å": "H 2.06, O 2.12", "next_site_eV": 0.44, "neighbours_there_Å": "O 2.03, H 2.04, H 2.09", "guest_moves_Å": 2.8, "film's_largest_move_Å": 0.6}, {"top_eV": 0.66, "neighbours_at_the_top_Å": "H 2.04, H 2.12, O 2.18, O 2.45", "next_site_eV": 0.16, "neighbours_there_Å": "O 2.11, O 2.16, O 2.43", "guest_moves_Å": 4.3, "film's_largest_move_Å": 2.0, "lesser_sites_passed": 2}], "film's_bonds_changed_at_the_end": "none", "lasting_change_in_the_film_eV": 0.0}}}, "run_times": ["further relaxations at one charge, in r²SCAN at the searches' cutoff, in our DFT code, 3 runs (126 atoms): 136 to 147 s each on one H100.", "a stretch of the search for hops, in r²SCAN at the searches' cutoff, in our DFT code, 3 runs (126 atoms): 1,077 to 1,499 s each on one H100.", "bands that could complete a lower chain, in r²SCAN at the searches' cutoff, in our DFT code (126 atoms): 19 s on one H100.", "single points in r²SCAN, with the search for lower states, in our DFT code, 8 runs (125 to 126 atoms): 146 to 788 s each on 8 vCPUs (AMD EPYC 9755).", "single points in r²SCAN, then r²SCAN+rVV10, then PBEsol, with the search for lower states, in our DFT code, 9 runs (126 atoms): 212 to 491 s each on 8 vCPUs (AMD EPYC 9755).", "single points in HSE06, then DD-PBE0, with the search for lower states, in our DFT code, 9 runs (126 atoms): 32 to 50 s each on one H100.", "relaxations of the film with the guest taken out, in r²SCAN at the searches' cutoff, in our DFT code, 3 runs (125 atoms): 170 to 252 s each on 4 vCPUs (AMD EPYC 9755)."]}